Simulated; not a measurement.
{"formula": "FeCoB2", "space_group": "Pmc2_1", "property": "magnetocrystalline anisotropy and orbital moments", "method": {"name": "r²SCAN with spin–orbit coupling, in the projected form, by second variation, summed by tetrahedra, without the spins' canting", "program": "dft", "known_error": "On 20 ferromagnetic metals in our tests, given their measured structures and orders, it had the measured easy direction for 16 and the anisotropy constant within a factor of two for 10, but another order can reverse its sign. r²SCAN has no unique form for spins that can tilt. On 60 random magnets with small cells, in the DFT code but with smearing, older PAW data and coarser k-meshes, the spin–orbit part in its multicollinear form, which we trust less, differed from the projected form's by a median of 21%, and had the other sign for 6."}, "notes": ["The anisotropy is for 0 K, and includes the dipolar energy. We haven't tested the orbital moments against measurements.", "An element's sites are numbered as they come in the structure.", "The remaining notes are on the crystal's structure and ground state.", "r²SCAN puts the magnetic metals Cr, Fe and Co too low in energy beside many of their compounds, so one that has been made can seem unstable, most of all where that element is among its competing phases.", "r²SCAN can give a metal moments that are too large, or that the real one lacks, and can choose the wrong order."], "caution": "The crystal's structure or ground state is in some doubt; see the notes after the results.", "values": {"anisotropy_constant_MJ_per_m3": 0.068, "anisotropy_energy_meV_per_magnetic_atom": 0.013, "easy_axis": "a", "hard_axis": "[0 0.11 1]", "direction_is_clear_of_the_k_point_error": true, "orbital_moments_μB": {"spins along a": {"Fe": 0.02, "Co": 0.011}, "spins along [0 1 −0.06]": {"Fe": 0.029, "Co": 0.016}}}, "structure": {"cell": {"a": 2.974, "b": 3.954, "c": 5.296}, "sites": [["Fe", "2a", 0, 0.1219, 0], ["Co", "2b", 0.5, 0.3709, 0.3553], ["B", "2a", 0, 0.3803, 0.6423], ["B", "2b", 0.5, 0.1385, 0.7118]], "relaxed_in": "r²SCAN", "starting_structure": "a calculated one from the Materials Project"}, "ground_state": {"method": "r²SCAN", "program": "dft", "energy_above_hull_meV_per_atom": 41, "magnetic_order": "antiferromagnetic", "kind_of_order_is_decided_in_this_method": false}, "notes_on_the_results": {"notes": ["In the calculated order, spins are opposed in half of the Fe–Fe pairs at 2.82 Å and in none at 2.97 Å. The real crystal's pattern can be another.", "Spin–orbit coupling is added to the collinear state by second variation. In r²SCAN the spin moments within atomic spheres are Fe ±1.77 and ±1.61; Co ±0.27; B1 ±0.04; B2 ±0.04 and 0.00 μB.", "The easiest direction is a. Spins along [0 1 −0.06] cost 0.0132 meV per magnetic atom more, and along [0 0.11 1], the hardest, 0.1001. The barrier between the first two is K = 0.068 MJ/m³, to within about 0.015 from the k-points and how they are summed. The order has less symmetry than the crystal, and these directions are for one of its domains.", "In meV per magnetic atom, the energy along [0 1 −0.06] less that along a is made of −0.0044 from spin–orbit coupling in second variation with smearing, +0.0057 from removing the smearing and +0.0118 from the dipolar fields between the atoms (without a sample's shape). Half the change in each element's spin–orbit energy is Fe −0.0115, Co +0.0064, B +0.0000. That splits what two elements cause together equally between them, and would add up to the first part if second order were exact. The shares leave out what removing the smearing adds, so they are at best a rough guide to which element causes the anisotropy.", "Orbital moments are means over a site's atoms, projected on orthogonalised (Löwdin) atomic orbitals, in second variation, and positive where parallel to the atom's spin.", "The dipolar part is summed over the spin density of the run without spin–orbit coupling. It leaves out each atom's field on itself, taking an atom to be all the points that lie nearest to it. With touching spheres as the atoms, it would be +0.0125 meV per magnetic atom, in place of +0.0118.", "In its projected form, r²SCAN sees the spin density only along the direction that is being tested, so a tilt of the spins away from that direction has no exchange field. Symmetry lets the spins cant when they lie along some of these directions. The projected form leaves out the energy of that canting, which can exceed the whole anisotropy, and reverse its sign.", "The finest k-mesh has 3,200 points. The directions' energies are summed on it by tetrahedra, which have no smearing but converge more slowly with the k-mesh. The density, the spin and orbital moments and the elements' shares have a Gaussian smearing of 0.1 eV. The PAW data and the cutoff, of 561 eV, are the defaults of the DFT code.", "The remaining notes are on the crystal's structure and ground state.", "The magnetic order is undecided, since the lowest states are too close to rank with confidence."]}, "run_times": {"this_property": ["r²SCAN single point (16 atoms, 400 k-points, spin-polarised): 28 s on 8 vCPUs (Intel Xeon).", "NumPy and SciPy, dipolar sum over the spin density: 4 s on 8 vCPUs (Intel Xeon).", "r²SCAN single point with force-theorem magnetic anisotropy, continued from the converged state (16 atoms, 400 k-points, 3,200-point k-mesh for the non-self-consistent bands, spin-polarised): 9.1 min on 8 vCPUs (Intel Xeon).", "Together these used 77 vCPU-minutes."]}}